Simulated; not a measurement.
{"formula": "CaMgNbO4F", "space_group": "C2/c", "property": "relaxed structure and formation energy", "method": {"name": "r²SCAN", "program": "dft", "known_error": "On oxides and halides in our tests, it missed measured formation enthalpies by 0.07 eV per atom and volumes by 1% on average. Its competing phases and elements may have used any of our builds. Put on one zero, their energies agreed within 0.13 meV per atom in nine of ten, but about one magnetic run in fifty ended in another state."}, "notes": ["A learned potential took the relaxation's first steps, and DFT finished it. No distortion of lower symmetry was looked for, except any that an order of spins or orbitals brings, so the crystal may be unstable against one.", "The hull is built from a list of measured and predicted phases of these elements, in the same method. Most of those were relaxed by a learned potential and then loosely by DFT, which in a few left the potential's cell as it was.", "In our tests the cohesive energies of 22 transition metals missed by 0.4 eV per atom on average, and a compound carries its elements' errors in proportion.", "A label such as O1 counts that element's sites, in the structure's order.", "Our list of phases has no other structure of this formula, so none was compared.", "In a wide-gap oxide of Ti, V, Nb, Ta, Mo or W, the gap in r²SCAN is typically 0 to 15% below the measured edge of absorption, by our tests."], "values": {"formation_energy_eV_per_atom": -3.242, "energy_above_hull_meV_per_atom": 61, "cohesive_energy_eV_per_atom": 6.05, "band_gap_eV": 5.36, "gap_is_direct": true, "least_direct_gap_eV": 5.36, "density_g_per_cm3": 3.75, "volume_Å3_per_atom": 13.29, "magnetic_order": "none", "dimensions_of_bonding": 3, "is_polar": false, "nearest_neighbours_Å": {"Nb–O": 1.83, "Mg–F": 1.98, "Ca–F": 2.26}, "neighbours": {"Ca": "1 F at 2.26 Å and 6 O (2 at 2.40, 2 at 2.58 and 2 at 2.65 Å)", "Mg": "2 F at 1.98 Å and 4 O (2 at 2.06 and 2 at 2.10 Å) [MgF₂O₄ octahedron, angles 83 to 97°]", "Nb": "4 O (2 at 1.83 and 2 at 1.86 Å) [NbO₄ tetrahedron, angles 101 to 116°]", "O1": "1 Nb at 1.86 Å, 1 Mg at 2.10 Å and 2 Ca at 2.40 and 2.65 Å", "O2": "1 Nb at 1.83 Å, 1 Mg at 2.06 Å and 1 Ca at 2.58 Å", "F": "2 Mg at 1.98 Å (138° apart) and 1 Ca at 2.26 Å"}, "shortest_distances_of_other_pairs_Å": {"Ca–Nb": 3.32, "Mg–Nb": 3.42, "Ca–Mg": 3.5, "Mg–Mg": 3.69, "Nb–Nb": 3.99}, "lowest_mixture_of_other_formulas": [{"formula": "Mg4Nb2O9", "space_group": "P-3c1", "share_of_atoms": 0.417, "formation_energy_eV_per_atom": -3.001, "structure_is_from": "the Materials Project"}, {"formula": "Ca3MgNb2O9", "space_group": "P2_1/c", "share_of_atoms": 0.208, "formation_energy_eV_per_atom": -3.217, "structure_is_by_analogy": true}, {"formula": "CaF2", "space_group": "Fm-3m", "share_of_atoms": 0.188, "formation_energy_eV_per_atom": -4.245, "structure_is_from": "the Materials Project"}, {"formula": "CaNb2O6", "space_group": "Pbcn", "share_of_atoms": 0.188, "formation_energy_eV_per_atom": -3.127, "structure_is_from": "the Materials Project"}], "energy_above_that_mixture_meV_per_atom": 61}, "structure": {"cell": {"a": 6.978, "b": 9.179, "c": 7.374, "beta": 115.82}, "sites": [["Ca", "4e", 0, 0.3241, 0.25], ["Mg", "4a", 0, 0, 0], ["Nb", "4e", 0, 0.6857, 0.25], ["O", "8f", 0.1208, 0.2071, 0.6117], ["O", "8f", 0.1914, 0.4411, 0.9292], ["F", "4e", 0, 0.0777, 0.25]], "relaxed_in": "r²SCAN", "before_relaxation": {"source": "a calculated one from the Open Quantum Materials Database", "space_group": "C2/c", "cell": {"a": 6.851, "b": 9.161, "c": 7.208, "beta": 114.82}, "sites": [["Ca", "4e", 0, 0.3286, 0.25], ["Mg", "4a", 0, 0, 0], ["Nb", "4e", 0, 0.6859, 0.25], ["O", "8f", 0.1275, 0.2038, 0.6119], ["O", "8f", 0.1898, 0.4411, 0.9409], ["F", "4e", 0, 0.0813, 0.25]]}}, "notes_on_the_results": {"notes": ["Through its 6 O and 1 F, Ca shares edges with 2 Ca, 4 Mg and 1 Nb, and corners with 4 Nb. Through its 4 O and 2 F, Mg shares edges with 4 Ca, and corners with 2 Mg (Mg–F–Mg 138°) and 4 Nb. Through its 4 O, Nb shares an edge with 1 Ca, and corners with 4 Ca and 4 Mg.", "The formation energy is relative to fcc Ca, hcp Mg, bcc Nb, O₂ molecules and F₂ molecules.", "No moments survive from a start with parallel spins.", "The band gap is direct, at Γ. The valence bands are as high at a point near k = (0, 0.29, 0), to within 0.01 eV. Here k is in the reciprocal axes of the conventional cell."]}, "run_times": {"relaxation_and_ground_state": ["The learned potential PET-MAD, first guess at the structure, which DFT may not use (16 atoms): 13 s on 4 vCPUs (AMD EPYC).", "r²SCAN single point (16 atoms, 45 k-points, spin-polarised): 10 s on 4 vCPUs (AMD EPYC).", "r²SCAN single point (16 atoms, 175 k-points): 7 s on 16 vCPUs (AMD EPYC).", "r²SCAN relaxation (16 atoms, 45 k-points, 6 steps): 9 s on 16 vCPUs (AMD EPYC).", "r²SCAN single point with band energies (16 atoms, 45 k-points, bands at 119 k-points): 10 s on 16 vCPUs (AMD EPYC).", "r²SCAN single point with band energies (16 atoms, 45 k-points, bands at 15 k-points): 9 s on 4 vCPUs (AMD EPYC).", "Together these used 9.1 vCPU-minutes."]}}